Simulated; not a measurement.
{"formula": "Ba3CdRe2O9", "space_group": "P-3m1", "property": "electric field gradients and quadrupole couplings", "method": {"name": "r²SCAN", "program": "dft", "known_error": "In our tests on 74 crystals, none a known magnet or with a U, 83 quadrupole couplings lay typically 10% from the measured ones, but small ones can be far off, and in four salts with nearly degenerate d orbitals Fe's Mössbauer splittings were mostly 1.6 to 3 times too large."}, "notes": ["The gradients are for atoms at rest. Vzz is the tensor's principal value of largest size. A coupling is the size of eQVzz/h, for the isotope's tabulated quadrupole moment Q (Stone, IAEA, INDC(NDS)-0833, 2021). A site's number counts its element's sites in the structure's order. The gradients are calculated with harder PAW data than usual, which can change the gradients at elements other than Re by about a tenth.", "Spin–orbit coupling is left out, which can move the gradients at and beside Re. In our tests it moved some heavy elements' by next to nothing, and Bi's in Bi₂Se₃ by over half.", "The remaining notes are on the crystal's structure and ground state.", "The ground state's band edges weren't searched for again with spin–orbit coupling, so its gap with that may be too wide. The ground state's two gaps alone don't show whether spin–orbit coupling has inverted the bands.", "The magnetic orders were compared without spin–orbit coupling, which is strong on Re, and can change which is lowest.", "r²SCAN can choose the wrong magnetic order, or give one to a crystal that really has none."], "caution": "Some of these results are doubtful; see the notes after them.", "structure": {"cell": {"a": 5.818, "c": 7.158}, "sites": [["Ba", "1a", 0, 0, 0], ["Ba", "2d", "1/3", "2/3", 0.3428], ["Cd", "1b", 0, 0, 0.5], ["Re", "2d", "1/3", "2/3", 0.8438], ["O", "3e", 0.5, 0, 0], ["O", "6i", 0.1783, 0.8217, 0.6881]], "relaxed_in": "r²SCAN", "starting_structure": "a calculated one from the Alexandria database"}, "values": {"sites": {"Ba1": {"Vzz_1e21_V_per_m2": 2.64, "asymmetry": 0.91, "isotope": "137Ba", "quadrupole_coupling_size_MHz": 15.1, "highest_NQR_line_MHz": 8.5}, "Ba2": {"Vzz_1e21_V_per_m2": -2.92, "asymmetry": 0.41, "isotope": "137Ba", "quadrupole_coupling_size_MHz": 16.6, "highest_NQR_line_MHz": 8.55}, "Cd": {"Vzz_1e21_V_per_m2": -2.18, "asymmetry": 0.61}, "Re": {"Vzz_1e21_V_per_m2": 5.93, "asymmetry": 0.02, "Vzz_axis": "towards a neighbouring O", "isotope": "187Re", "quadrupole_coupling_size_MHz": 278, "highest_NQR_line_MHz": 83.5}, "O1": {"Vzz_1e21_V_per_m2": 6.4, "asymmetry": 0.39, "isotope": "17O", "quadrupole_coupling_size_MHz": 3.96, "highest_NQR_line_MHz": 1.16}, "O2": {"Vzz_1e21_V_per_m2": 6.74, "asymmetry": 0.39, "isotope": "17O", "quadrupole_coupling_size_MHz": 4.17, "highest_NQR_line_MHz": 1.22}}}, "ground_state": {"method": "r²SCAN", "program": "dft", "energy_above_hull_meV_per_atom": 13, "magnetic_order": "antiferromagnetic"}, "notes_on_the_results": {"notes": ["By Löwdin's projections, Re's d orbitals hold 4.85 electrons, and dxy + dx²−y² − (dxz + dyz)/2 − dz² is +0.27, with z along the axis of Vzz. These counts move charge from anions to cations, so they compare only between sites with like neighbours, and to about 0.03 electron. A positive imbalance makes Vzz more positive, but uneven p orbitals, which aren't counted, often outweigh it.", "The gradients are those of the magnetic state, whose order, uneven filling of the orbitals or slight distortion can give a site a gradient or an asymmetry that the structure's symmetry forbids. Where it makes a site's atoms differ, the largest is given. Vzz runs from +3.00 to +6.40 at O1 and from +4.67 to +6.74 at O2. An NQR line leaves out the hyperfine field of that order, which would split it.", "Where the asymmetry is near 1, Vzz's sign and axis say little.", "The remaining notes are on the crystal's structure and ground state.", "In its magnetic order, a distortion strains the crystal by up to 1.5% and shifts atoms by up to 0.02 Å, which is averaged out in the structure that is given.", "Without a U, the gap in r²SCAN of a compound with moments on an open d shell can be several times too narrow."]}, "run_times": {"this_property": ["r²SCAN single point with electric field gradients (30 atoms, 144 k-points, spin-polarised, 800 eV cutoff): 6.6 min on 16 vCPUs (Intel Xeon).", "r²SCAN single point (30 atoms, 144 k-points, spin-polarised): 56 s on 16 vCPUs (Intel Xeon).", "Together these used 2.0 vCPU-hours."]}}